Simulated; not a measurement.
{"formula": "Nb2MoPd", "space_group": "P4/mmm", "property": "relaxed structure and formation energy", "method": {"name": "r²SCAN", "program": "dft", "known_error": "On alloys and other crystals with few anions or none in our tests, it missed measured formation enthalpies by 0.05 eV per atom and volumes by 1.5% on average. Its competing phases and elements may have used any of our builds. Put on one zero, their energies agreed within 0.13 meV per atom in nine of ten, but about one magnetic run in fifty ended in another state."}, "notes": ["A learned potential took the relaxation's first steps, and DFT finished it. No distortion of lower symmetry was looked for, except any that an order of spins or orbitals brings, so the crystal may be unstable against one.", "The hull is built from a list of measured and predicted phases of these elements, in the same method. Most of those were relaxed by a learned potential and then loosely by DFT, which in a few left the potential's cell as it was.", "In our tests the cohesive energies of 22 transition metals missed by 0.4 eV per atom on average, and a compound carries its elements' errors in proportion.", "The states at the Fermi level are averaged over about 0.1 eV.", "The formation energy is relative to bcc Nb, bcc Mo and fcc Pd (ferromagnetic in r²SCAN, unlike the real metal; the moments lower that metal by about 10 meV per Pd atom).", "Our list of phases has no other structure of this formula, so none was compared."], "values": {"formation_energy_eV_per_atom": -0.152, "energy_above_hull_meV_per_atom": 85, "cohesive_energy_eV_per_atom": 5.8, "band_gap_eV": 0.0, "states_at_fermi_level_per_eV_per_atom": 0.89, "unenhanced_sommerfeld_coefficient_mJ_per_K2_per_mol_of_atoms": 2.1, "density_g_per_cm3": 9.67, "volume_Å3_per_atom": 16.67, "magnetic_order": "none", "dimensions_of_bonding": 3, "is_polar": false, "nearest_neighbours_Å": {"Nb–Mo": 2.74, "Nb–Pd": 2.83}, "neighbours": {"Nb": "4 Mo at 2.74 Å, 4 Pd at 2.83 Å and 6 Nb (1 at 2.99, 4 at 3.26 and 1 at 3.30 Å)", "Mo": "8 Nb at 2.74 Å, 2 Pd at 3.15 Å and 4 Mo at 3.26 Å", "Pd": "8 Nb at 2.83 Å, 2 Mo at 3.15 Å and 4 Pd at 3.26 Å"}, "lowest_mixture_of_other_formulas": [{"formula": "Nb5Mo4", "space_group": "P-3m1", "share_of_atoms": 0.562, "formation_energy_eV_per_atom": -0.125, "structure_is_by_analogy": true}, {"formula": "NbPd2", "space_group": "Immm", "share_of_atoms": 0.312, "formation_energy_eV_per_atom": -0.436, "structure_is_from": "the Materials Project"}, {"formula": "Nb2Pd", "space_group": "Fmmm", "share_of_atoms": 0.125, "formation_energy_eV_per_atom": -0.244, "structure_is_from": "the Materials Project"}], "energy_above_that_mixture_meV_per_atom": 85}, "structure": {"cell": {"a": 3.255, "c": 6.292}, "sites": [["Nb", "2g", 0, 0, 0.2376], ["Mo", "1c", 0.5, 0.5, 0], ["Pd", "1d", 0.5, 0.5, 0.5]], "relaxed_in": "r²SCAN", "before_relaxation": {"source": "a calculated one from the Alexandria database", "space_group": "P4/mmm", "cell": {"a": 3.281, "c": 6.308}, "sites": [["Nb", "2g", 0, 0, 0.2381], ["Mo", "1c", 0.5, 0.5, 0], ["Pd", "1d", 0.5, 0.5, 0.5]]}}, "notes_on_the_results": {"notes": ["No lower state came from starting with parallel or opposed spins."]}, "run_times": {"relaxation_and_ground_state": ["The learned potential PET-MAD, first guess at the structure, which DFT may not use (4 atoms): 12 s on 4 vCPUs (AMD EPYC).", "r²SCAN single point, 17 runs: from 5 s (4 atoms, 486 k-points, light settings) to 17 s (8 atoms, 243 k-points, spin-polarised, light settings) on 4 vCPUs, summing to 2.6 min.", "r²SCAN relaxation (4 atoms, 512 k-points, 5 steps): 9 s on 4 vCPUs (AMD EPYC).", "r²SCAN relaxation (4 atoms, 3,150 k-points, 6 steps): 10 s on 16 vCPUs (AMD EPYC).", "r²SCAN single point with band energies (4 atoms, 648 k-points, bands at 288 k-points): 12 s on 4 vCPUs (AMD EPYC).", "Together these used 15 vCPU-minutes."]}}